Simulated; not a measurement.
{"formula": "SrVO(PO4)", "space_group": "C2/c", "property": "band gap", "method": {"name": "HSE06, without phonons or spin–orbit coupling", "program": "dft", "known_error": "In our tests on seven magnetic oxides of Ti or V, HSE06's gap was 0.9 to 2.2 eV wider than the measured one."}, "notes": ["The least direct gap is taken within one spin.", "HSE06 can hold up moments and open a false gap in a compound that is really a metal, as many with one d electron or a mixed valence are.", "Coordinates of k are in the reciprocal axes of the conventional cell.", "The remaining notes are on the crystal's structure and ground state.", "r²SCAN+U can choose the wrong magnetic order, or give one to a crystal that really has none."], "caution": "The crystal's structure or ground state is in some doubt; see the notes after the results.", "values": {"band_gap_eV": 2.32, "gap_type": "indirect", "valence_top_at": "zone-boundary point k = (0.5, 0.5, −0.5)", "conduction_bottom_at": "Γ", "least_direct_gap_eV": 2.66, "least_direct_gap_at": "zone-boundary point k = (0.5, 0.5, −0.5)", "sizes_of_the_largest_moments_within_atomic_spheres_μB": {"V": 1.47}}, "structure": {"cell": {"a": 6.713, "b": 8.987, "c": 7.021, "beta": 112.97}, "sites": [["Sr", "4e", 0, 0.3315, 0.25], ["V", "4a", 0, 0, 0], ["P", "4e", 0, 0.6834, 0.25], ["O", "4e", 0, 0.0635, 0.25], ["O", "8f", 0.0988, 0.2186, 0.6275], ["O", "8f", 0.1723, 0.4187, 0.9063]], "relaxed_in": "r²SCAN+U (U = 1 eV on V)", "starting_structure": "a calculated one from the Alexandria database"}, "ground_state": {"method": "r²SCAN+U", "program": "dft", "energy_above_hull_meV_per_atom": 31, "band_gap_eV": 0.75, "magnetic_order": "ferromagnetic", "kind_of_order_is_decided_in_this_method": false}, "notes_on_the_results": {"notes": ["Both edges belong to the majority spin.", "The remaining notes are on the crystal's structure and ground state.", "The magnetic order is undecided, since the lowest states are too close to rank with confidence."]}, "run_times": {"this_property": ["HSE06 single point with band energies (16 atoms, 45 k-points, bands at 12 k-points, spin-polarised): 50 s on 16 vCPUs (AMD EPYC)."]}}